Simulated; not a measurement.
{"formula": "LaPaGe2O8", "space_group": "I-4m2", "property": "relaxed structure and formation energy", "method": {"name": "r²SCAN", "program": "dft", "known_error": "On compounds of Pa to Cm in our tests, with or without rVV10, it missed over 50 measured formation enthalpies by 0.07 to 0.08 eV per atom and 147 volumes by 2.2% on average. Its competing phases and elements may have used any of our builds. Put on one zero, their energies agreed within 0.13 meV per atom in nine of ten, but about one magnetic run in fifty ended in another state."}, "notes": ["A learned potential took the relaxation's first steps, and DFT finished it. No distortion of lower symmetry was looked for, except any that an order of spins or orbitals brings, so the crystal may be unstable against one.", "The values with spin–orbit coupling rest on a further run, with no atom moved. All the others leave it out. With Pa to Cm we haven't tested the coupling's effect on the formation energy against measurement, and it can differ much between functionals and between programs.", "The hull is built from a list of measured and predicted phases of these elements, in the same method. Most of those were relaxed by a learned potential and then loosely by DFT, which in a few left the potential's cell as it was.", "In our tests the cohesive energies of Th to Cm missed by up to 1 eV per atom.", "A label such as Ge1 counts that element's sites, in the structure's order.", "Our list of phases has no other structure of this formula, so none was compared.", "Few compounds of Pa have been made, so a missing competing phase is likelier than usual.", "Protactinium has no stable isotope, so this crystal is radioactive.", "Where empty 5f levels set the gap, that in r²SCAN can be far narrower than a hybrid functional's, and we haven't tested it against measurement.", "With spin–orbit coupling a gap in r²SCAN is usually too narrow, so it needn't be nearer the real one than the gap without."], "values": {"formation_energy_eV_per_atom": -2.848, "energy_above_hull_meV_per_atom": 54, "cohesive_energy_eV_per_atom": 6.25, "band_gap_eV": 3.25, "gap_is_direct": false, "least_direct_gap_eV": 3.33, "density_g_per_cm3": 6.35, "volume_Å3_per_atom": 14.01, "magnetic_order": "none", "formation_energy_with_spin_orbit_eV_per_atom": -2.856, "band_gap_with_spin_orbit_eV": 3.01, "least_direct_gap_with_spin_orbit_eV": 3.05, "dimensions_of_bonding": 3, "is_polar": false, "nearest_neighbours_Å": {"Ge–O": 1.75, "Pa–O": 2.28, "La–O": 2.38}, "neighbours": {"La": "8 O (4 at 2.38 and 4 at 2.55 Å)", "Pa": "8 O (4 at 2.28 and 4 at 2.37 Å) [distorted PaO₈ triangular dodecahedron]", "Ge1": "4 O at 1.76 Å [GeO₄ tetrahedron, angles 104 to 112°]", "Ge2": "4 O at 1.75 Å [GeO₄ tetrahedron, angles 91 to 119°]", "O1": "1 Ge at 1.76 Å, 1 Pa at 2.28 Å and 1 La at 2.55 Å", "O2": "1 Ge at 1.75 Å, 1 Pa at 2.37 Å and 1 La at 2.38 Å"}, "shortest_distances_of_other_pairs_Å": {"La–Ge": 3.24, "Pa–Ge": 3.24, "La–Pa": 3.95, "Ge–Ge": 3.95}, "lowest_mixture_of_other_formulas": [{"formula": "GeO2", "space_group": "P4_2/mnm", "share_of_atoms": 0.5, "formation_energy_eV_per_atom": -1.818, "structure_is_from": "the Materials Project"}, {"formula": "LaPaO4", "space_group": "R-3m", "share_of_atoms": 0.5, "formation_energy_eV_per_atom": -3.987, "structure_is_by_analogy": true}], "energy_above_that_mixture_meV_per_atom": 54}, "structure": {"cell": {"a": 7.208, "c": 6.471}, "sites": [["La", "2a", 0, 0, 0], ["Pa", "2c", 0, 0.5, 0.25], ["Ge", "2b", 0, 0, 0.5], ["Ge", "2d", 0, 0.5, 0.75], ["O", "8i", 0.1925, 0, 0.6685], ["O", "8i", 0.3261, 0, 0.0612]], "relaxed_in": "r²SCAN", "before_relaxation": {"source": "a calculated one from the Alexandria database", "space_group": "I-4m2", "cell": {"a": 7.251, "c": 6.525}, "sites": [["La", "2a", 0, 0, 0], ["Pa", "2c", 0, 0.5, 0.25], ["Ge", "2b", 0, 0, 0.5], ["Ge", "2d", 0, 0.5, 0.75], ["O", "8i", 0.1926, 0, 0.6704], ["O", "8i", 0.3257, 0, 0.0598]]}}, "notes_on_the_results": {"notes": ["Through its 8 O, La shares edges with 4 Pa and 2 Ge, and corners with 4 Ge. Through its 8 O, Pa shares edges with 4 La and 2 Ge, and corners with 4 Ge. Through its 4 O, Ge1 shares edges with 2 La, and corners with 4 Pa. Through its 4 O, Ge2 shares edges with 2 Pa, and corners with 4 La.", "The formation energy is relative to double hcp La, tetragonal Pa, diamond Ge and O₂ molecules.", "No moments survive from a start with parallel spins.", "The band gap is indirect, from the zone-boundary point k = (1, 0, 0) to the zone-boundary point k = (0.5, 0.5, 0.5). The least direct gap lies at the zone-boundary point k = (1, 0, 0). Here k is in the reciprocal axes of the conventional cell."]}, "run_times": {"relaxation_and_ground_state": ["The learned potential PET-MAD, first guess at the structure, which DFT may not use (12 atoms): 12 s on 4 vCPUs (Intel Xeon).", "r²SCAN single point, 3 runs (12 atoms): from 5 s (32 k-points) to 8 s (6×6×6 k-mesh) on 4 vCPUs (AMD EPYC), summing to 21 s.", "r²SCAN relaxation (12 atoms, 4×4×4 k-mesh, 6 steps): 9 s on 4 vCPUs (AMD EPYC).", "r²SCAN single point with band energies, 4 runs (12 atoms, 4×4×4 k-mesh): from 5 s (bands at 4 k-points) to 11 s (bands at 10 k-points) on 4 vCPUs, summing to 35 s.", "r²SCAN+SOC single point with band energies (12 atoms, 32 k-points, bands at 11 k-points): 12 s on 4 vCPUs (AMD EPYC).", "r²SCAN+SOC single point with band energies (12 atoms, 32 k-points, with a search for the band edges over many further k-points): 17 s on 16 vCPUs (AMD EPYC).", "Together these used 10 vCPU-minutes."]}}